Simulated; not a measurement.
{"formula": "Y2Ir3PdGa4", "space_group": "P-4m2", "property": "optical response and colour of a metal", "method": {"name": "r²SCAN", "program": "dft", "known_error": "In our tests on 21 metals, its reflectance near 633 nm missed the measured one by 4 percentage points in the median, but by 19 to 28 in copper, TiN and AuAl₂, and in an earlier test by 38 in VN."}, "notes": ["The spectrum is that of independent particles, without local fields or spin–orbit coupling. The free electrons' damping isn't calculated, but taken as 0.1 eV. The transitions between bands are smeared by 0.1 eV, and their lifetimes, which would smooth peaks and dips, are left out.", "A reflectance is a flat surface's at normal incidence, and the colour is that of its mirror reflection in daylight. They and ε are means over polarisations. The film is free-standing and has that mean ε, and the sunlight is AM1.5G. The sphere is far smaller than the wavelength, and a value for a range is a mean over photon energy. The dip is the lowest clear local minimum from 390 to 750 nm, and its place is only rough.", "The lowest plasmon is taken as the first energy at which ε₁ rises through zero with an ε₂ under 2, or under 5 if that zero is sharp. The strongest peak of energy loss can lie far higher. Over 8 eV ε₁ often grazes zero, so the plasmon can be many eV wide, and another zero could have counted. Its energy hasn't been tested against measurement."], "values": {"unscreened_plasma_energy_of_free_electrons_eV": 4.22, "least_unscreened_plasma_energy_over_polarisations_eV": 3.26, "polarisation_of_plasmon_and_onset": "across c", "lowest_plasmon_eV": 14.38, "interband_onset_eV": null, "reflectance_percent": {"450 nm": 56, "550 nm": 53, "633 nm": 52, "650 nm": 54}, "permittivity_at_633_nm": {"ε1": -1.0, "ε2": 17}, "dip_in_reflectance": {"wavelength_nm": 610, "reflectance_percent": 52}, "interband_ε2": {"0.5 eV": 86, "0.75 eV": 48, "1 eV": 38, "1.25 eV": 24, "1.5 eV": 20, "2 eV": 17, "3 eV": 11, "5 eV": 6.6}, "plasmonic_quality_−ε1/ε2_at_633_nm": 0.06, "colour_CIELAB": {"L*": 78, "a*": -1, "b*": -2, "C*": 2}, "sunlight_absorbed_by_an_opaque_piece_percent": 39, "daylight_through_a_10_nm_film_percent": 25, "width_of_hyperbolic_range_eV": 0.0, "absorption_of_a_small_sphere_in_water_um2_per_um3": {"400 to 700 nm": 18, "700 to 1350 nm": 5.8}, "mean_interband_ε2_from_800_to_2500_nm": 39}, "structure": {"cell": {"a": 4.151, "c": 10.413}, "sites": [["Y", "2g", 0, 0.5, 0.2491], ["Ir", "1a", 0, 0, 0], ["Ir", "2g", 0, 0.5, 0.6358], ["Pd", "1b", 0.5, 0.5, 0], ["Ga", "1c", 0.5, 0.5, 0.5], ["Ga", "1d", 0, 0, 0.5], ["Ga", "2g", 0, 0.5, 0.87]], "relaxed_in": "r²SCAN", "starting_structure": "a calculated one from the Alexandria database"}, "ground_state": {"method": "r²SCAN", "program": "dft", "energy_above_hull_meV_per_atom": 21, "magnetic_order": "none"}, "notes_on_the_results": {"notes": ["The free electrons' plasma energy is 4.22 eV (4.6 across c and 3.3 along c). The plasmon is given for light polarised across c, where the crystal conducts best. That polarisation's ε₁ first rises through zero at 4.38 eV, but with an ε₂ of 5.8 that is too damped to count as a plasmon. The lowest zero that is sharp, or has little loss, is the plasmon at 14.38 eV.", "For light polarised across c, the ε₂ of the transitions between bands is already over 1 at 0.3 eV, the lowest energy that is looked at, so no onset is given. A clear window, in which it stays under 1 just above the plasmon, is looked for only where the plasmon lies under 5 eV.", "The absorption of a small sphere of it in water has no strong, clear peak between 0.5 and 5 eV, but rises to 55 μm² per μm³ by 5 eV. The sphere's plasmon needs ε₁ near −3.5 and a small ε₂.", "From 5.14 eV to 7.71 eV, ε₁ is negative for one polarisation and positive for another, and that is the widest of several such stretches. But to count as hyperbolic it has to be larger in size than ε₂ in both, and no such range is 0.05 eV wide. Within that stretch it comes nearest at 5.52 eV, where ε is 1.1 + 6.1i across c and −1.5 + 6.4i along c."]}, "run_times": {"this_property": ["r²SCAN single point with independent-particle optics (10 atoms, 384 k-points, 192-point k-mesh for the optics, 159 bands, k·p interpolation between the k-points): 1.7 min on 4 vCPUs (AMD EPYC)."]}}